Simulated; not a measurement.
{"formula": "Na3BN2", "space_group": "P2_1/c", "property": "Bader charges", "method": {"name": "r²SCAN, with Bader's analysis of the density", "program": "our DFT code", "known_error": "In our tests on over 100 crystals, our DFT code's and VASP's mean charges of an element differed by 0.01 e in the median, and by about 0.3 e at most, in perchlorates, where our DFT code's match a calculation with all the electrons."}, "notes": ["A Bader charge is not an oxidation state: in a salt it's usually smaller, and in an alloy it also counts how the atoms share the space.", "Our own script averages the atoms' charges, and gives any maximum of the density on a bond between two like atoms of a non-metal or metalloid to those atoms.", "The remaining notes are on the crystal's structure and ground state.", "The gap in r²SCAN is typically 20 to 30% too narrow, by our tests."], "structure": {"cell": {"a": 5.679, "b": 7.887, "c": 7.819, "beta": 111.3}, "sites": [["Na", "4e", 0.24, 0.0206, 0.378], ["Na", "4e", 0.2513, 0.032, 0.9917], ["Na", "4e", 0.258, 0.7084, 0.1865], ["B", "4e", 0.2141, 0.178, 0.6764], ["N", "4e", 0.0097, 0.2204, 0.1296], ["N", "4e", 0.4173, 0.075, 0.7236]], "relaxed_in": "r²SCAN", "starting_structure": "a measured one from the Crystallography Open Database"}, "values": {"mean_charges_e": {"Na": 0.83, "B": 2.05, "N": -2.28}, "mean_basin_volumes_Å3": {"Na": 9.1, "B": 4.0, "N": 25.1}}, "ground_state": {"method": "r²SCAN", "program": "our DFT code", "energy_above_hull_meV_per_atom": 0, "magnetic_order": "none"}, "notes_on_the_results": {"notes": ["The remaining notes are on the crystal's structure and ground state.", "Only estimates put some other structures of this formula higher, so one may still be lower. They rest on stored DFT results in ABINIT's r²SCAN and our DFT code's r²SCAN+rVV10, shifted by a fit to the scale of our DFT code's r²SCAN. Only the shift depends on structures that a learned potential relaxed."]}, "run_times": {"this_property": ["Our DFT code, r²SCAN single point with Bader charges (24 atoms, 120 k-points): 11 s on 16 vCPUs (AMD EPYC)."]}}